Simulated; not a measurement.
{"formula": "Mo3B", "space_group": "Cmcm", "property": "plasma frequency and Fermi velocity", "method": {"name": "r²SCAN", "program": "The DFT code and BoltzTraP2 26.3.1", "known_error": "In our tests on 28 metals, its plasma frequencies missed the measured ones by 13% in the median and were mostly too high, most of all in the magnets Fe and FeSn, at 1.7 and 2.6 times the measured."}, "notes": ["BoltzTraP2 interpolated the bands from 810 irreducible k-points. The sums over the Fermi surface are at 300 K, without spin–orbit coupling. The plasma frequency is Drude's, unscreened. All electrons are taken to have one mean free path λ, which isn't calculated. Correlations that make electrons heavier are left out."], "structure": {"cell": {"a": 3.143, "b": 9.151, "c": 7.31}, "sites": [["Mo", "4c", 0, 0.058, 0.25], ["Mo", "8f", 0, 0.3548, 0.0566], ["B", "4c", 0, 0.7561, 0.25]], "relaxed_in": "r²SCAN", "starting_structure": "a calculated one from the Alexandria database"}, "values": {"plasma_frequency_eV": 4.32, "rms_fermi_velocity_1e5_m_per_s": 3.89, "resistivity_times_mean_free_path_1e-16_ohm_m2": 11.1, "lowest_plasma_frequency_eV": 3.85, "highest_plasma_frequency_eV": 4.87, "resistivity_times_mean_free_path_along_best_axis_1e-16_ohm_m2": 9.22, "resistivity_times_mean_free_path_along_worst_axis_1e-16_ohm_m2": 14.3}, "ground_state": {"method": "r²SCAN", "program": "dft", "energy_above_hull_meV_per_atom": 79, "magnetic_order": "none"}, "notes_on_the_results": {"notes": ["The plasma frequency is 4.87 eV along c, 4.20 along b and 3.85 along a, with a root mean square of 4.32. On their own k-mesh, these sums have 0.62 states per eV and atom at the Fermi level.", "The resistivity times λ is 9.22 × 10⁻¹⁶ Ω m² along c, 11.0 along b and 14.3 along a, with a harmonic mean of 11.1."]}, "run_times": {"this_property": ["r²SCAN single point with band energies (8 atoms, 432 k-points, bands at 144 k-points): 18 s on 4 vCPUs (AMD EPYC).", "r²SCAN single point with band energies, 4 runs (8 atoms, 432 k-points): from 8 s (bands at 320 k-points) to 10 s (bands at 810 k-points) on 16 vCPUs (AMD EPYC), summing to 37 s.", "BoltzTraP2, band interpolation and Boltzmann transport, 3 runs (8 atoms, 6 bands): from 5 s (144 irreducible k-points) to 7 s (810 irreducible k-points) on 4 vCPUs (AMD EPYC), summing to 18 s.", "Together these used 12 vCPU-minutes."]}}